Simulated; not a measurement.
{"formula": "NbV2W", "space_group": "Fm-3m", "property": "plasma frequency and Fermi velocity", "method": {"name": "r²SCAN", "program": "The DFT code and BoltzTraP2 26.3.1", "known_error": "In our tests on 28 metals, its plasma frequencies missed the measured ones by 13% in the median and were mostly too high, most of all in the magnets Fe and FeSn, at 1.7 and 2.6 times the measured."}, "notes": ["BoltzTraP2 interpolated the bands from 120 irreducible k-points. The sums over the Fermi surface are at 300 K, without spin–orbit coupling. The plasma frequency is Drude's, unscreened. All electrons are taken to have one mean free path λ, which isn't calculated. Correlations that make electrons heavier are left out."], "structure": {"cell": {"a": 6.215}, "sites": [["Nb", "4a", 0, 0, 0], ["V", "8c", 0.25, 0.25, 0.25], ["W", "4b", 0.5, 0.5, 0.5]], "relaxed_in": "r²SCAN", "starting_structure": "a calculated one from the Alexandria database"}, "values": {"plasma_frequency_eV": 7.82, "rms_fermi_velocity_1e5_m_per_s": 5.3, "resistivity_times_mean_free_path_1e-16_ohm_m2": 4.55}, "ground_state": {"method": "r²SCAN", "program": "dft", "energy_above_hull_meV_per_atom": 80, "magnetic_order": "none"}, "notes_on_the_results": {"notes": ["On their own k-mesh, these sums have 1.25 states per eV and atom at the Fermi level."]}, "run_times": {"this_property": ["r²SCAN single point with band energies, 3 runs (4 atoms, 9×9×9 k-mesh): from 6 s (bands at 120 k-points) to 12 s (bands at 320 k-points) on 4 vCPUs (AMD EPYC), summing to 25 s.", "BoltzTraP2, band interpolation and Boltzmann transport, 2 runs (4 atoms, 5 bands): 12 s (56 irreducible k-points) and 16 s (120 irreducible k-points) on 4 vCPUs (AMD EPYC).", "Together these used 3.5 vCPU-minutes."]}}